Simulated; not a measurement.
{"formula": "SrNd2Al2O7", "space_group": "I4/mmm", "property": "relaxed structure and formation energy", "method": {"name": "r²SCAN", "program": "our DFT code", "known_error": "On compounds of trivalent lanthanides with 4f in the core in our tests, it missed measured volumes by 1.5% and five formation enthalpies by 0.1 eV per atom on average. Its competing phases and elements may have used any of our builds. Put on one zero, their energies agreed within 0.13 meV per atom in nine of ten, but about one magnetic run in fifty ended in another state."}, "notes": ["A learned potential took the relaxation's first steps, and DFT finished it. No distortion of lower symmetry was looked for, except any that an order of spins or orbitals brings, so the crystal may be unstable against one.", "The hull is built from a list of measured and predicted phases of these elements, in the same method. Most of those were relaxed by a learned potential and then loosely by DFT, which in a few left the potential's cell as it was.", "A label such as O1 counts that element's sites, in the structure's order.", "The formation energy is relative to fcc Sr (ferromagnetic in r²SCAN, unlike the real metal; the moments lower that metal by about 8 meV per Sr atom), double hcp Nd, fcc Al and O₂ molecules.", "Our list of phases has no other structure of this formula, so none was compared.", "Nd is calculated as trivalent, with its 4f electrons held in the core, so their moment and levels are left out. Its PAW file is pslibrary's, regenerated with an added f projector that was set by agreement with VASP.", "Holding 4f in the core leaves false steps in formation energy from one lanthanide to the next. In our tests against measurement, and relative to La₂O₃, the sesquioxides in plain r²SCAN are bound too weakly by 0.4 eV for each Pr, 0.25 for Nd and 0.1 for Sm, and too strongly by up to 0.1 for Tb to Er and 0.2 for Tm. Gd's and Lu's, with 4f in the valence, are 0.15 and 0.2 too weak on that scale. The steps are smaller in alloys. The energy above the hull mostly cancels these steps. A frozen 4f shell overstates the lanthanides' contraction. In our r²SCAN tests against measured cells, insulators' volumes were typically 2% too large with Pr or Nd and 1 to 2% too small with Dy to Tm, against 0.5% too large with Y, La or Lu.", "The gap in r²SCAN is usually too narrow, but the 4f levels that are left out, above all Pr's and Tb's, can really lie inside a wide gap, and make the real one narrower still."], "values": {"formation_energy_eV_per_atom": -3.497, "energy_above_hull_meV_per_atom": 0, "band_gap_eV": 3.77, "gap_is_direct": false, "least_direct_gap_eV": 4.15, "density_g_per_cm3": 6.42, "volume_Å3_per_atom": 11.69, "magnetic_order_without_4f_moments": "none", "dimensions_of_bonding": 3, "is_polar": false, "nearest_neighbours_Å": {"Al–O": 1.85, "Nd–O": 2.38, "Sr–O": 2.63}, "neighbours": {"Sr": "12 O (4 at 2.63 and 8 at 2.77 Å) [SrO₁₂ cuboctahedron]", "Nd": "9 O (1 at 2.38, 4 at 2.46 and 4 at 2.67 Å)", "Al": "6 O (1 at 1.85, 4 at 1.87 and 1 at 2.23 Å) [AlO₆ octahedron, uneven bonds, angles 84 to 96°]", "O1": "2 Al at 1.85 Å (180° apart) and 4 Sr at 2.63 Å", "O2": "1 Al at 2.23 Å and 5 Nd (1 at 2.38 and 4 at 2.67 Å)", "O3": "2 Al at 1.87 Å (168° apart), 2 Nd at 2.46 Å and 2 Sr at 2.77 Å"}, "shortest_distances_of_other_pairs_Å": {"Nd–Al": 3.19, "Sr–Al": 3.22, "Sr–Nd": 3.65, "Al–Al": 3.71, "Sr–Sr": 3.72, "Nd–Nd": 3.72}, "lowest_mixture_of_other_formulas": [{"formula": "SrNdAlO4", "space_group": "I4mm", "share_of_atoms": 0.583, "formation_energy_eV_per_atom": -3.423, "structure_is_from": "the Materials Project"}, {"formula": "NdAlO3", "space_group": "R-3c", "share_of_atoms": 0.417, "formation_energy_eV_per_atom": -3.577, "structure_is_from": "the Materials Project"}], "energy_above_that_mixture_meV_per_atom": -10}, "structure": {"cell": {"a": 3.725, "c": 20.225}, "sites": [["Sr", "2a", 0, 0, 0], ["Nd", "4e", 0, 0, 0.1806], ["Al", "4e", 0, 0, 0.4084], ["O", "2b", 0, 0, 0.5], ["O", "4e", 0, 0, 0.2984], ["O", "8g", 0, 0.5, 0.1013]], "relaxed_in": "r²SCAN", "before_relaxation": {"source": "a calculated one, made by putting other elements into a structure from the Materials Project or the Crystallography Open Database and relaxing it with the learned potential PET-OMat", "space_group": "I4/mmm", "cell": {"a": 3.761, "c": 20.276}, "sites": [["Sr", "2a", 0, 0, 0], ["Nd", "4e", 0, 0, 0.1809], ["Al", "4e", 0, 0, 0.4076], ["O", "2b", 0, 0, 0.5], ["O", "4e", 0, 0, 0.2981], ["O", "8g", 0, 0.5, 0.1019]]}}, "notes_on_the_results": {"notes": ["Through its 12 O, Sr shares faces with 4 Sr, 2 Nd and 8 Al, and corners with 4 Sr and 8 Nd. Through its 9 O, Nd shares faces with 1 Sr, 4 Nd and 4 Al, edges with 4 Nd, and corners with 4 Sr, 4 Nd and 1 Al. Through its 6 O, Al shares faces with 4 Sr and 4 Nd, and corners with 1 Nd and 5 Al (Al–O–Al 168 to 180°).", "The relaxed crystal is itself among the listed phases, one from our own calculations.", "No moments survive from a start with parallel spins.", "The band gap is indirect, from the zone-boundary point k = (0.5, 0.5, 0.5) to the zone-boundary point k = (0, 0, 1). The least direct gap lies at the zone-boundary point k = (0, 0, 1). Here k is in the reciprocal axes of the conventional cell."]}, "run_times": {"relaxation_and_ground_state": ["Our DFT code, r²SCAN single point, 2 runs (12 atoms): 6 s (256 k-points) and 8 s (72 k-points, spin-polarised) on 4 vCPUs (Intel Xeon 6975P-C).", "Our DFT code, r²SCAN relaxation (12 atoms, 72 k-points, 6 steps): 7 s on 4 vCPUs (Intel Xeon Platinum 8488C).", "Our DFT code, r²SCAN single point with band energies, 2 runs (12 atoms, 72 k-points): 12 s (bands at 62 k-points) and 13 s (bands at 12 k-points) on 4 vCPUs (Intel Xeon).", "Together these used 3.1 vCPU-minutes."]}}